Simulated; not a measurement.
{"formula": "FeNp2N3", "space_group": "Immm", "property": "orbital make-up of the electronic states", "method": {"name": "r²SCAN, with Löwdin's projections of the states", "program": "our DFT code", "known_error": "In our tests on 61 crystals, our DFT code and VASP agreed within 0.05 eV on a centre and 1 point on a share nine times in ten, but another choice of orbitals often changes a share by 10 to 60% of itself, and typically moves a centre by 0.1 eV, or by 0.3 for an early metal's d and 0.7 for a metal's p."}, "notes": ["Our DFT code projects the states on free atoms' orbitals, made orthogonal by Löwdin's method, and our own script averages over energy, so counts and shares are approximate.", "A shell's centre is the mean energy of the middle 80% of its filled states, over all its element's atoms, and its marks are the means around their 10% and 90% points. Its count includes its share of the bonds, so a formally empty shell has one too.", "What a shell has below the lowest energy that is counted, as in the 2s bands of N, O and F, is left out, so its count can be short.", "Energies are from the Fermi level, and states are counted down to −12 eV. A shell may have gaps between its marks, so its centre is a mean and needn't be a level. Weight in a distant band can pull a mark far out, and the centre too.", "In reality the 5f states of Np are much changed by spin–orbit coupling and by correlation, which are left out, so their figures are only a rough guide.", "Densities of states are of both spins, and are converged to about 5%, except beside narrow peaks and in dips. Those at the Fermi level are averaged over about 0.1 eV, so beside a steep edge they take in its tail.", "The rest of the states lies in shells that aren't named, such as most elements' outer s, or in no orbital, as between the atoms. Most metals' empty p shells aren't projected on, so their neighbours' counts and shares take in part of that weight.", "The d shell of Np is wide enough to take in part of the neighbours' states, so its weight in the filled states and at the Fermi level can be too high.", "The remaining notes are on the crystal's structure and ground state.", "A partly filled 5f shell has several states in r²SCAN, and a calculation can end in one that is up to 0.1 eV per atom above the lowest, with another gap and another ranking of the magnetic orders. In our tests, r²SCAN's volumes for metals with moments on uranium, plutonium or americium ran from 6% too small to 15% too large.", "The ground state's moments on neptunium are the spins alone, without the orbital moments that spin–orbit coupling brings. The real moments on neptunium, and their order, may be quite different, and in many such metals they vanish.", "DFT can miss strong correlation in the 5f bands of neptunium, so the real states at the Fermi level may be quite different.", "r²SCAN can give a metal moments that are too large, or that the real one lacks, and can choose the wrong order.", "r²SCAN puts the magnetic metals Cr, Fe and Co too low in energy beside many of their compounds, so this crystal's energy above the hull may be too high."], "structure": {"cell": {"a": 3.406, "b": 3.74, "c": 12.194}, "sites": [["Fe", "2a", 0, 0, 0], ["Np", "4i", 0, 0, 0.3553], ["N", "2d", 0.5, 0, 0.5], ["N", "4i", 0, 0, 0.1653]], "relaxed_in": "r²SCAN", "starting_structure": "a guess, made by putting other elements into another crystal's structure, and relaxing or resizing it with learned potentials"}, "values": {"filled_shells": {"Fe 3d": {"electrons_per_atom": 6.3, "centre_eV": -3.37, "lower_mark_eV": -5.9, "upper_mark_eV": -0.9}, "Np 6d": {"electrons_per_atom": 1.8, "centre_eV": -3.81, "lower_mark_eV": -6.0, "upper_mark_eV": -1.2}, "Np 5f": {"electrons_per_atom": 3.9, "centre_eV": -1.08, "lower_mark_eV": -3.3, "upper_mark_eV": -0.3}, "N 2p": {"electrons_per_atom": 3.9, "centre_eV": -4.1, "lower_mark_eV": -6.1, "upper_mark_eV": -2.2}}, "states_at_the_fermi_level_per_eV_per_atom": 0.6, "mean_states_per_eV_per_atom_in_ranges_from_the_fermi_level": {"−1.5 to 0 eV": 0.92, "−0.3 to 0 eV": 0.58, "0 to 0.3 eV": 0.66, "0 to 1.5 eV": 1.04}, "shares_at_the_fermi_level_percent": {"Np 5f": 58, "Fe 3d": 23, "Np 6d": 8, "N 2p": 8, "the rest": 2}, "states_at_the_fermi_level_per_eV_per_atom_of_its_element": {"Fe 3d": 0.83, "Np 6d": 0.15, "Np 5f": 1.04, "N 2p": 0.1}}, "ground_state": {"method": "r²SCAN", "program": "our DFT code", "energy_above_hull_meV_per_atom": 32, "magnetic_order": "ferrimagnetic"}, "notes_on_the_results": {"notes": ["Within 1.5 eV of the Fermi level the density of states, per eV and atom and averaged over about 0.1 eV, is highest (1.50) at +0.90 eV. Within 1.5 eV of the Fermi level it is lowest (0.44) at the lower end of that range."]}, "run_times": {"this_property": ["Our DFT code, r²SCAN single point with density of states (6 atoms, 11×11×11 k-mesh, 20×20×20 k-mesh for the density of states, spin-polarised): 3.8 min on 16 vCPUs (Intel Xeon)."]}}